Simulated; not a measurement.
{"formula": "InGaHfF6", "space_group": "C2", "property": "surface energy and band edges", "of": {"face": "(0 4 1)", "terminations": ["half a plane of F, with Ga at 0.83 Å beneath it as cut", "half a plane of F, with F at 0.11 Å beneath it as cut"]}, "method": {"name": "r²SCAN on a slab", "program": "dft"}, "notes": ["The cut leaves half of one plane on each side, and a face that ends in a whole plane can have very different values.", "The cut breaks 4.3 In–F (2.63 to 2.70 Å), 2.9 Ga–F (2.23 Å) and 1.4 Hf–F (2.03 Å) bonds per nm², besides 1.4 Ga–F (2.62 Å) contacts, for the two new faces together.", "The slab's two sides differ, so its energy and stress are their means, and any pair of numbers is in the order of the terminations.", "The slab is bare and stoichiometric. A learned potential (PET-OMat) chose its cut.", "The values leave out spin–orbit coupling.", "The remaining notes are on the crystal's structure and ground state.", "The gap of a halide in r²SCAN is typically 25 to 35% too narrow, by our tests."], "caution": "Some of these results are doubtful; see the notes after them.", "structure": {"cell": {"a": 6.009, "b": 11.808, "c": 5.027, "beta": 87.19}, "sites": [["In", "2a", 0, 0, 0], ["Ga", "2b", 0, 0.348, 0.5], ["Hf", "2b", 0, 0.6941, 0.5], ["F", "4c", 0.1229, 0.5785, 0.2514], ["F", "4c", 0.1261, 0.8201, 0.2625], ["F", "4c", 0.2034, 0.2063, 0.3262]], "relaxed_in": "r²SCAN", "starting_structure": "a calculated one from the Alexandria database", "slab": {"atoms": 63, "thickness_A": 17.8, "surface_cell": {"a": 6.01, "b": 11.92, "gamma": 77.8}}}, "values": {"mean_surface_energy_J_per_m2": null, "ionisation_energy_eV": null, "electron_affinity_eV": null}, "ground_state": {"method": "r²SCAN", "program": "dft", "energy_above_hull_meV_per_atom": 167, "magnetic_order": "none"}, "notes_on_the_results": {"notes": ["As cut, the slab has an electric field inside, from a polar cut or from charge that passes between its sides, and it wasn't relaxed. Another termination of this face needn't have one. Such a field tilts a slab's levels, and makes its energy depend on its thickness. So its figures are unreliable, and none is given as a value.", "The remaining notes are on the crystal's structure and ground state.", "The crystal's relaxation moved far from the starting structure."], "on_the_method": {"known_error": "None applies, since it gives no value."}}, "run_times": {"this_property": ["The learned potential PET-OMat, first guess at the structure, which DFT may not use (9 atoms): 10 s on 4 vCPUs (AMD EPYC).", "The learned potential PET-OMat, screening and relaxations of candidate slabs, 6 runs (at most 128 atoms): from 83 s (1 face) to 8.0 min (14 faces) on 16 vCPUs, summing to 21 min.", "r²SCAN single point, 16 runs: from 16 s (45 atoms, 9 k-points, cell with vacuum) to 13 min (90 atoms, 35 k-points, cell with vacuum) on 16 vCPUs, summing to 27 min.", "r²SCAN single point, 7 runs: from 14 s (9 atoms, 64 k-points) to 43 s (18 atoms, 42 k-points) on 4 vCPUs, summing to 2.5 min.", "r²SCAN relaxation in a fixed cell, 4 runs (cell with vacuum): from 31 s (45 atoms, 4 k-points, 10 steps) to 2.8 min (63 atoms, 4 k-points, 37 steps) on 16 vCPUs, summing to 5.5 min.", "r²SCAN single point with band energies (63 atoms, 9 k-points, bands at 20 k-points, cell with vacuum): 3.1 min on 16 vCPUs (Intel Xeon).", "r²SCAN single point with band energies, 2 runs (9 atoms, bands at 1 k-point): 8 s (36 k-points) and 9 s (45 k-points) on 4 vCPUs (AMD EPYC).", "HSE06 single point with band energies (9 atoms, 36 k-points, bands at 3 k-points): 12 s on 16 vCPUs (AMD EPYC).", "Together these used 15 vCPU-hours.", "These runs were for 9 cuts of its faces together."]}}